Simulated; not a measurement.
{"formula": "Lu2CrH6", "space_group": "Fm-3m", "property": "band gap", "method": {"name": "HSE06, without phonons or spin–orbit coupling, but for the values that name the coupling", "program": "dft", "known_error": "In our tests on eight compounds of Cr, Fe, Co or Ni without moments, HSE06's gap was always wider than the measured one, by 0.5 to 2.3 eV, about as much as it lay above plain r²SCAN's."}, "notes": ["The remaining notes are on the crystal's structure and ground state.", "r²SCAN puts the magnetic metals Cr, Fe and Co too low in energy beside many of their compounds, so this crystal's energy above the hull may be too high."], "values": {"band_gap_eV": 1.6, "gap_type": "indirect", "valence_top_at": "W", "conduction_bottom_at": "X", "least_direct_gap_eV": 1.66, "least_direct_gap_at": "X", "band_gap_with_spin_orbit_eV": 1.53}, "structure": {"cell": {"a": 6.793}, "sites": [["Lu", "8c", 0.25, 0.25, 0.25], ["Cr", "4a", 0, 0, 0], ["H", "24e", 0.2501, 0, 0]], "relaxed_in": "r²SCAN", "starting_structure": "a calculated one from the Alexandria database"}, "ground_state": {"method": "r²SCAN", "program": "dft", "energy_above_hull_meV_per_atom": 69, "band_gap_eV": 0.92, "magnetic_order": "none"}, "notes_on_the_results": {"notes": ["The gap with spin–orbit coupling is HSE06's, less the 0.07 eV that the coupling takes from the gap in r²SCAN on this structure."]}, "run_times": {"this_property": ["HSE06 single point with band energies (9 atoms, 6×6×6 k-mesh, bands at 1 k-point): 10 s on 16 vCPUs (Intel Xeon).", "r²SCAN+SOC single point with band energies (9 atoms, 6×6×6 k-mesh, with a search for the band edges over many further k-points): 4 s on 16 vCPUs (Intel Xeon).", "Together these used 3.7 vCPU-minutes.", "Of these, the runs added for a study of the band edges with spin–orbit coupling (methods run: r²SCAN+SOC) used 64 vCPU-seconds.", "A calculation may also rest on runs that weren't added for it."]}}